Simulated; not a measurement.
{"title": "A matched pair for the selective deposition of HfO₂: Hf(NEtMe)₄, with SiMe₂(NMe₂)₂ as the inhibitor, on Cu(111) and on SiO₂", "precursor": "Hf(NEtMe)₄ [tetrakis(ethylmethylamido)hafnium]", "inhibitor": "SiMe₂(NMe₂)₂ [bis(dimethylamino)dimethylsilane]", "co-reactant": "H₂O [water]", "series": ["Selective deposition: each precursor, after SiMe₂(NMe₂)₂ [bis(dimethylamino)dimethylsilane], on two surfaces. The first is bare Cu(111), and the second is amorphous SiO₂ with 4.1 OH per nm²", "Selective deposition: Hf(NEtMe)₄ [tetrakis(ethylmethylamido)hafnium], after each inhibitor, on two surfaces. The first is bare Cu(111), and the second is amorphous SiO₂ with 4.1 OH per nm²"], "method": "Plane-wave PAW DFT, on periodic slabs. Learned potentials quenched any glass and proposed the poses and paths, and r²SCAN+rVV10 refined the lowest, so it gives the structures, bond lengths and charges. The other functionals' energies are single points on those structures, with hybrids only where the slab has a gap. A lower pose or path may exist, and only a few sorts of first reaction were searched. On a layer those were up to three sorts at what is left of the surface, and one attack on the inhibitor.", "known_errors": "Such calculations failed our test of whether they predict a measured selectivity. A kinetic rule, which we fixed beforehand, turned their energies into a call of growth on one surface, on the other, or with no selectivity. It was right for 22 of 50 published cases (44%), where always saying “no selectivity” is right for 25. Of the 25 selective cases it got 6 and had 3 backwards, and it called 9 of the other 25 selective. Where all the functionals agreed it was right for 19 of 38. On 24 further cases it got 11, as does that same guess. This tests the slabs, the energies and that rule together, and says nothing of any one energy's accuracy. The simpler comparisons of rates that are given here weren't tested themselves, and neither they nor the methods' agreement should be read as a forecast of whether or where a film grows. Each surface is one small, ideal patch, which is taken to stay as it is. A rate is that of the most reactive site that was found, however scarce, so a face with few such sites can seem as reactive as one with many. Steps, grain boundaries, dirt, later reactions, the precursor's decomposition in the gas and the growth of nuclei are left out, so a ratio of first steps' rates isn't a film's selectivity. This method's transition states missed our check against measurements: r²SCAN+rVV10 put 18 of 19, mostly of small molecules on silicon and metals, lower against the gas than experiments do, and was off by 0.38 eV on average (76% of their mean size, or 3.7 decades in a rate at 250 °C), and rev-vdW-DF2 by 0.30 eV (59%). A second check judged r²SCAN+rVV10's mean errors by pass marks that we fixed beforehand. Its measurements are mostly of small molecules, and its desorptions mostly of weakly bound ones, near 200 K. The 55 free-energy barriers to desorption from metals were 22% off, mostly too high, which passes, but is no better than guessing one value for all (rev-vdW-DF2 was 30% off, mostly too low, and misses). Without Au and Ag r²SCAN+rVV10's error is 32%, which would miss. The 31 on bare oxides and graphite were 18% off, which passes (rev-vdW-DF2 was 29% off, and misses). The 20 prefactors of desorption were 1.5 decades off, mostly too high, which only just passes, but is no better than guessing one value for all. The 16 free-energy barriers to a first reaction on metals were 26% off, mostly too low, which misses (rev-vdW-DF2 was 26% off, mostly too low, and misses). The 14 free-energy barriers to a layer's decomposition on metals were 51% off, mostly too high, which misses, and is no better than guessing one value for all (rev-vdW-DF2 was 50% off, and misses). The worst was four times too high, in a perfect layer that left its fragments no free site, and 3 more layers gave no value. The 10 chances that a precursor reacts at a collision were 4.2 decades off, too high in 8, which misses, and is no better than guessing one value for all (rev-vdW-DF2 was 4.0 decades off, too high in 8, and misses). About half of those references are our estimates from the dose that saturates a face, whereas the calculation is for its best site. The 12 chances that H₂ or CH₄ reacts at a collision with a metal were 1.6 decades off, too high in 12, which passes (rev-vdW-DF2 was 1.0 decades off, too high in 10, and passes). The 43 full layers' densities were 27% off, which misses. On metals the outcome was right for 42 of 43 molecules that react on heating, and 18 of 27 that leave whole, which misses. Another 5 of its slowest cases hadn't ended. No rate was checked for a precursor of Mo, Ru or Hf, on a native oxide, or for any precursor on a layer. The SiO₂ slab isn't in its lowest form. The values here count from the slab as it was prepared, unless they say otherwise.", "definitions": "Energies are electronic ones, in eV, with no zero-point term. A binding energy, a top and a reaction energy count from the surface and the molecule apart, and are negative where they lie lower. A reaction's top is its highest saddle, or what stands in for one, and its products may lie higher still. Its barrier is that top above the whole molecule's bound state, as it's given. No barrier was searched between that state and the gas or a path's start, so the desorption barrier is taken as the binding's size. A reaction's values are those of the site where its path was followed, and its product may lie lower at another. A table of the fastest reaction's rates takes each method's own fastest at each temperature. But on a layer each reaction's way in from the gas was followed too, and gives the top where it's the harder step. A layer's loss counts from the intact layer, with any co-reactant apart. It's that of one of the better-held molecules, so a weaker one may go sooner, and the last ones later. A method that has no value for it is given r²SCAN+rVV10's in the fates. Those and the uptakes are a freshly dosed layer's, before any co-reactant. A star marks what is bound to the surface, and ·H a molecule or ligand that has taken up a hydrogen.", "rates": {"about": "Rates are by transition-state theory, from each named method's energies on r²SCAN+rVV10's structures, with a value for each temperature. The spread is the range of the methods' logarithms. rev-vdW-DF2 and optB88-vdW are close kin, so their agreement shows little. Gases are ideal, with their translation, rigid rotation, symmetry number and spin. Calculated vibrations are r²SCAN+rVV10's harmonic ones, of the whole molecule and of the surface's light atoms that it engages. A small imaginary one counts as real, and any under 50 cm⁻¹ is raised to that. Estimated vibrations come from a rule of ours, which turns a gas's rigid motions into soft vibrations and is fitted to calculated ones, so their prefactors are only typical ones. On 919 calculated states, most of them outside that fit, it misses the free energy's thermal part by 12% on average (about 13-fold in a rate at 280 °C), and by far more with bulky ligands, so it's shifted to match a like calculated state where there is one. For a bulky precursor that is bonded or reacting on an insulator's layer, that shift instead comes from fits of ours to how tightly its structure is held, made on about 4,000 calculated states. With each face left out in turn, they miss those states' thermal part by 5% on average (about threefold in a rate at 250 °C). They're less sure in the most crowded states, and at a top that is no saddle. Every site is taken to cover 0.2 nm², to match the calculated one, to ignore its neighbours and to trap each molecule that strikes it while it's empty. Desorption follows from that by detailed balance. “At once” marks a constant over kT/h, about 10¹³ s⁻¹, where this theory fails and no spread is given. A reaction's rate is how fast an unreacted site is converted for good, if that were its only reaction. A product can fall back until its by-product leaves, or until a further step uses it up, which is assumed to take a second. Only the time that a site spends unreacted is counted, so a rate can exceed that step's. A reaction with no barrier, whose product lies below the bound molecule, is taken straight from the gas, with no wait as that molecule, so its rate is an upper limit. A layer's group that leaves as a molecule counts as lost only once it's in the gas. An H atom that splits off an arriving molecule on a metal is assumed not to return. The rate includes the wait for a molecule, so it can't exceed the collisions, and methods that all reach that limit may still differ on the barrier. Tunnelling, other conformers and a weakly bound molecule's free gliding are left out, so the spread isn't the whole error. These are single steps on an ideal face, and not rates of growth.", "celsius": [150, 250, 350], "pressures_Pa": {"precursor": 10, "inhibitor": 100, "co-reactant": 100}}, "surfaces": {"Cu(111)": {"is": "bare Cu(111)", "work_function_eV": {"r²SCAN+rVV10": 4.94}}, "SiO₂": {"is": "amorphous SiO₂ with 4.1 OH per nm²", "note": "This is one patch of 1.5 nm² of one glass, whose sites differ from each other and from other patches'. It has strained small rings, and hollows about 5 Å deep.", "slab's_band_edges_from_the_vacuum_eV": {"r²SCAN+rVV10": {"highest_filled": -8.15, "lowest_empty": -1.93}, "HSE06-D3(BJ)": {"highest_filled": -9.09, "lowest_empty": -1.75}}}}, "precursor_on_the_clean_surfaces": {"Cu(111)": {"cell": "1.48 nm², 108 atoms before the gas, 3×3 k-points and 510 eV", "whole_molecule": {"held_by": "3 bonds between its Hf and the face's Cu and 2 bonds between its N and the face's Cu", "shortest_distances_Å": {"its Hf to the face's Cu": 3.02, "its N to the face's Cu": 2.22}, "its_most_stretched_bond": "Hf–N, by 4%", "bader_charge_of_the_bound_molecule_e": 0.11, "binding_energy_eV": {"r²SCAN+rVV10": -1.93, "rev-vdW-DF2": -1.32, "optB88-vdW": -1.54, "spread": "0.61 eV (32%)"}, "vibrations": "calculated", "desorption": {"log10_prefactor_per_second_at_250_C": 21.7, "log10_rate_constant_per_second": {"r²SCAN+rVV10": [-0.3, 3.9, 6.7], "rev-vdW-DF2": [6.9, 9.7, 11.6], "optB88-vdW": [4.3, 7.7, 9.9], "spread": [7.2, 5.8, 4.9]}}}, "fastest_reaction_by_r²SCAN+rVV10_at_250_C": {"equation": "Hf(NEtMe)₄ → C₁₂H₃₁HfN₄* + H*, by C–H scission", "doubts": ["Some of these results are doubtful; see the notes after them."], "sort": "scission of one of its C–H bonds", "lengths_at_its_top_Å": {"C–H, parting": 1.64}, "bader_charge_of_the_gas's_atoms_at_its_end_e": 0.3, "reaction_energy_eV": {"r²SCAN+rVV10": -1.64, "rev-vdW-DF2": -1.05, "optB88-vdW": -1.23, "spread": "0.59 eV (36%)"}, "vibrations": "calculated and estimated", "log10_prefactor_per_second_at_250_C": 13.6, "notes_on_the_results": {"doubts": ["By r²SCAN+rVV10 at 250 °C its H could return within a second, so its rate holds only if that H is carried off."]}}, "other_reactions": [{"equation": "Hf(NEtMe)₄ → Hf(NEtMe)₃* + NEtMe*", "doubts": ["Some of these results are doubtful; see the notes after them."], "r²SCAN+rVV10": {"reaction_energy_eV": -2.09}, "notes_on_the_results": {"doubts": ["At 250 °C its product mostly falls back.", "Its reaction energy is that of a lower form of the product, to which no way was calculated."]}}]}, "SiO₂": {"cell": "1.45 nm², 101 atoms before the gas, 1×1 k-points and 540 eV", "whole_molecule": {"held_by": "1 bond between its N and the face's Si, 1 bond between its Hf and the face's O and 1 hydrogen bond between its N and the face's H", "shortest_distances_Å": {"its N to the face's Si": 1.88, "its Hf to the face's O": 2.26, "its N to the face's H": 1.71}, "its_most_stretched_bond": "Hf–N, by 10%", "bader_charge_of_the_bound_molecule_e": 0.15, "binding_energy_eV": {"r²SCAN+rVV10": -1.71, "rev-vdW-DF2": -1.52, "optB88-vdW": -1.96, "HSE06-D3(BJ)": -1.72, "ωB97M-V": -1.78, "spread": "0.44 eV (26%)"}, "vibrations": "calculated", "desorption": {"log10_prefactor_per_second_at_250_C": 22.7, "log10_rate_constant_per_second": {"r²SCAN+rVV10": [4.2, 7.7, 10.1], "rev-vdW-DF2": [6.4, 9.5, 11.6], "optB88-vdW": [1.2, 5.3, 8.1], "HSE06-D3(BJ)": [4.0, 7.6, 10.0], "ωB97M-V": [3.2, 7.0, 9.5], "spread": [5.2, 4.2, 3.5]}}}, "fastest_reaction_by_r²SCAN+rVV10_at_250_C": {"equation": "O–H* + Hf(NEtMe)₄ → O–Hf(NEtMe)₃* + HNEtMe, with further changes of bonds", "doubts": ["Some of these results are doubtful; see the notes after them."], "sort": "exchange of its NEtMe with the face's O–H", "reaction_energy_with_the_by_product_in_the_gas_eV": {"r²SCAN+rVV10": -2.05, "rev-vdW-DF2": -2.0, "optB88-vdW": -2.23, "HSE06-D3(BJ)": -2.17, "ωB97M-V": -2.01, "spread": "0.23 eV (11%)"}, "desorption_barrier_of_the_by_product_eV": {"r²SCAN+rVV10": 1.4, "rev-vdW-DF2": 1.27, "optB88-vdW": 1.49, "HSE06-D3(BJ)": 1.35, "ωB97M-V": 1.51, "spread": "0.24 eV (17%)"}, "vibrations": "calculated", "notes_on_the_results": {"doubts": ["No barrier was found on the path to its product, so its rate is an upper limit.", "Bonds other than its own changed too, and the energies include that."]}}}}, "inhibitor_on_the_clean_surfaces": {"Cu(111)": {"cell": "0.88 nm², 64 atoms before the gas, 4×4 k-points and 510 eV", "whole_molecule": {"held_by": "no bond or hydrogen bond, going by distances", "shortest_distances_Å": {"its N to the face's Cu": 2.35}, "its_most_stretched_bond": "Si–N, by 3%", "bader_charge_of_the_bound_molecule_e": 0.01, "binding_energy_eV": {"r²SCAN+rVV10": -1.16, "rev-vdW-DF2": -0.77, "optB88-vdW": -0.94, "spread": "0.39 eV (34%)"}, "vibrations": "calculated", "desorption": {"log10_prefactor_per_second_at_250_C": 19.7, "log10_rate_constant_per_second": {"r²SCAN+rVV10": [6.9, 9.4, 11.0], "rev-vdW-DF2": [11.5, "at once", "at once"], "optB88-vdW": [9.5, 11.5, 12.8], "spread": [4.6, null, null]}}}, "fastest_reaction_by_r²SCAN+rVV10_at_250_C": {"equation": "SiMe₂(NMe₂)₂ → C₆H₁₇N₂Si* + H*, by C–H scission", "doubts": ["Some of these results are doubtful; see the notes after them."], "sort": "scission of one of its C–H bonds", "lengths_at_its_top_Å": {"C–H, parting": 1.96}, "bader_charge_of_the_gas's_atoms_at_its_end_e": -0.38, "reaction_energy_eV": {"r²SCAN+rVV10": -0.47, "rev-vdW-DF2": -0.07, "optB88-vdW": -0.18, "spread": "0.40 eV (85%)"}, "vibrations": "calculated", "log10_prefactor_per_second_at_250_C": 14.9, "notes_on_the_results": {"doubts": ["By r²SCAN+rVV10 at 250 °C its H could return within a second, so its rate holds only if that H is carried off.", "Its reaction energy is that of a lower form of the product, to which no way was calculated."]}}, "other_reactions": [{"equation": "SiMe₂(NMe₂)₂ → SiMe₂(NMe₂)* + NMe₂*", "doubts": ["Some of these results are doubtful; see the notes after them."], "r²SCAN+rVV10": {"reaction_energy_eV": -0.65}, "notes_on_the_results": {"doubts": ["At 250 °C its product mostly falls back.", "Another proposed path, which might be lower, came to nothing in DFT.", "On its path the molecule comes near its periodic image, so the values include that contact.", "Its reaction energy is that of a lower form of the product, to which no way was calculated."]}}]}, "SiO₂": {"cell": "1.45 nm², 101 atoms before the gas, 1×1 k-points and 540 eV", "whole_molecule": {"held_by": "2 hydrogen bonds between its N and the face's H", "shortest_distances_Å": {"its N to the face's H": 1.6}, "bader_charge_of_the_bound_molecule_e": 0.17, "binding_energy_eV": {"r²SCAN+rVV10": -1.3, "rev-vdW-DF2": -1.23, "optB88-vdW": -1.45, "HSE06-D3(BJ)": -1.28, "ωB97M-V": -1.21, "spread": "0.24 eV (18%)"}, "vibrations": "calculated", "desorption": {"log10_prefactor_per_second_at_250_C": 20.2, "log10_rate_constant_per_second": {"r²SCAN+rVV10": [5.7, 8.5, 10.3], "rev-vdW-DF2": [6.5, 9.1, 10.9], "optB88-vdW": [3.9, 7.0, 9.1], "HSE06-D3(BJ)": [5.9, 8.6, 10.4], "ωB97M-V": [6.7, 9.3, 11.0], "spread": [2.8, 2.3, 1.9]}}}, "fastest_reaction_by_r²SCAN+rVV10_at_250_C": {"equation": "O–H* + SiMe₂(NMe₂)₂ → O–SiMe₂(NMe₂)* + HNMe₂", "sort": "exchange of its NMe₂ with the face's O–H", "lengths_at_its_top_Å": {"O–H, parting": 1.95, "H–N, forming": 1.02, "Si–O, forming": 2.2}, "desorption_barrier_of_the_by_product_eV": {"r²SCAN+rVV10": 0.41, "rev-vdW-DF2": 0.37, "optB88-vdW": 0.54, "HSE06-D3(BJ)": 0.41, "ωB97M-V": 0.45, "spread": "0.17 eV (41%)"}, "vibrations": "calculated", "log10_prefactor_per_second_at_250_C": 11.3}}}, "inhibitor_layers": {"Cu(111)": {"form": "a layer of SiC₆H₁₇N₂ from SiMe₂(NMe₂)₂, held by C–Cu bonds (SiMe₂(NMe₂)₂ → SiC₆H₁₇N₂* + ½ H₂)", "molecules_in_the_cell": 3, "molecules_per_nm2": 2.0, "height_Å": 6.1, "bonds_to_the_face": {"C–Cu": {"for_each_molecule": 1.7, "mean_Å": 2.16}, "N–Cu": {"for_each_molecule": 0.7, "mean_Å": 2.19}}, "share_of_the_face_hidden_from_above": 0.95, "widest_opening_from_above_Å": 1.1, "widest_opening_with_one_missing_Å": 5.5, "energy_of_adding_the_first_eV": {"r²SCAN+rVV10": -0.42, "rev-vdW-DF2": 0.03, "optB88-vdW": -0.05, "spread": "0.45 eV (107%)"}, "notes_on_the_results": {"doubts": ["By r²SCAN+rVV10 this form wouldn't be taken up in 100 s at 100 Pa and then stay for a second, between 100 and 300 °C, so the layer may not form.", "At 200 °C, with the inhibitor at 100 Pa and what it gives off at 0.1 Pa, this layer's free energy is about 1.4 eV a cell above that of the clean face, by r²SCAN+rVV10 and a lone molecule's thermal terms. So it would fill only with more of the inhibitor, or less of that gas."]}}, "SiO₂": {"form": "a layer of SiC₄H₁₂N from SiMe₂(NMe₂)₂, held by Si–O bonds, in place of some of the face's H (SiMe₂(NMe₂)₂ + H* → SiC₄H₁₂N* + C₂H₇N)", "molecules_in_the_cell": 3, "molecules_per_nm2": 2.1, "height_Å": 3.8, "bonds_to_the_face": {"Si–O": {"for_each_molecule": 1.0, "mean_Å": 1.68}}, "share_of_the_face_hidden_from_above": 0.74, "widest_opening_from_above_Å": 4.0, "widest_opening_with_one_missing_Å": 6.1, "face's_protons_left_in_the_cell": {"O–H": 3}, "energy_of_adding_the_first_eV": {"r²SCAN+rVV10": -1.47, "rev-vdW-DF2": -1.4, "optB88-vdW": -1.56, "HSE06-D3(BJ)": -1.49, "ωB97M-V": -1.41, "spread": "0.16 eV (11%)"}, "loss_by_heat": {"equation": "C₄H₁₂NOSi* + H* → C₄H₁₃NOSi", "doubts": ["Some of these results are doubtful; see the notes after them."], "reaction_energy_with_the_by_product_in_the_gas_eV": {"r²SCAN+rVV10": 2.52, "rev-vdW-DF2": 2.26, "optB88-vdW": 2.59, "HSE06-D3(BJ)": 2.54, "ωB97M-V": 2.56, "spread": "0.33 eV (13%)"}, "vibrations": "calculated", "log10_rate_per_molecule_per_second": {"r²SCAN+rVV10": [-11.2, -6.6, -3.4], "rev-vdW-DF2": [-9.2, -4.9, -2.0], "optB88-vdW": [-10.5, -5.7, -2.6], "HSE06-D3(BJ)": [-10.9, -6.3, -3.2], "ωB97M-V": [-10.9, -6.3, -3.2], "spread": [2.0, 1.7, 1.4]}, "notes_on_the_results": {"doubts": ["Another proposed path, which might be lower, came to nothing in DFT.", "A path with a saddle 0.22 eV lower was passed over, for its poorer product or its other stages.", "The layer is crowded, in that its weakest molecule gains 0.5 eV less than a lone one in r²SCAN+rVV10. Any one molecule's loss can relieve that, so a fast loss may only thin the layer."]}}, "loss_by_H₂O": {"equation": "C₄H₁₂NSi* + H₂O → C₄H₁₃NOSi + H*", "doubts": ["Some of these results are doubtful; see the notes after them."], "reaction_energy_with_the_by_product_in_the_gas_eV": {"r²SCAN+rVV10": 0.35, "rev-vdW-DF2": 0.25, "optB88-vdW": 0.52, "HSE06-D3(BJ)": 0.47, "ωB97M-V": 0.52, "spread": "0.27 eV (77%)"}, "vibrations": "calculated", "log10_rate_per_molecule_per_second": {"r²SCAN+rVV10": [-10.5, -8.3, -6.8], "rev-vdW-DF2": [-10.3, -8.2, -6.7], "optB88-vdW": [-10.3, -8.2, -6.7], "HSE06-D3(BJ)": [-11.8, -9.4, -7.7], "ωB97M-V": [-11.7, -9.3, -7.7], "spread": [1.5, 1.2, 1.0]}, "notes_on_the_results": {"doubts": ["The layer is crowded, in that its weakest molecule gains 0.5 eV less than a lone one in r²SCAN+rVV10. Any one molecule's loss can relieve that, so a fast loss may only thin the layer."]}}}}, "precursor_on_a_full_layer": {"Cu(111)": "It wasn't calculated, since this layer isn't shown to stay at any of these temperatures, by any of the methods."}, "precursor_on_a_layer_with_one_molecule_missing": {"Cu(111)": "It wasn't calculated, since this layer isn't shown to stay at any of these temperatures, by any of the methods."}, "comparison": {"about": "These are calculated steps on ideal slabs, and no forecast of whether or where a film grows, even where the methods agree. A rule that we built on such steps called 22 of 50 published cases of selective deposition rightly (44%), where always saying “no selectivity” gets 25. What follows comes from the same states as the rates above. The precursor's uptake is how often an empty site gains it for at least a second. Where the bound molecule stays that long, every collision is assumed to count, less any that a calculated saddle before that state turns back. Otherwise it's the collisions times the chance of its likeliest reaction that leaves its central atom there. It has a range where a product can fall back or carry that atom off, or where the whole molecule, if it ignored its neighbours, would fill most sites but leaves within a second, as the further step that uses that state up takes a second or no time. Where r²SCAN+rVV10 has a by-product leave within that second, its calculated exit is the further step, and gives no range. By our own criterion the inhibitor stays where a lone molecule takes the layer's form within 100 s at 100 Pa, and then can't return to the gas within a second. A form that loses an H to a metal, or an acidic one to a bare metallic nitride's N or a metal's adsorbed O (whose hop to the metal is assumed), stays instead unless it's over 0.2 eV uphill in free energy, with that H adsorbed or gone as H₂ at 0.1 Pa, and always where we lack the H's energy. The layer is then taken to be complete, unless heat removes one of its molecules, or takes one over the top of a scission on a metal (other than a β hydrogen's), within a second, which may only thin it, and the precursor then has no rate. Nor has it where a form that wouldn't last crosses such a top, or loses one of two fragments other than H, sooner than it returns to the gas. Otherwise, where no form stays the surface is taken to be clean, though a few molecules may still break there, and where only another form does, whose layer wasn't calculated, the precursor has no rate. A layer is full by our own cut-off on what a further molecule gains, and a missing molecule's site is as it was before the inhibitor came. Further bonds, cross-links and reactions of a molecule's leftover ligands are left out, and only a few sorts of loss were searched. A form that has given off a by-product is assumed not to return, though on a hydroxylated oxide it might, by taking a neighbouring OH's proton.", "the_inhibitor's_fate": {"Cu(111)": {"r²SCAN+rVV10": ["has no known fate (its layer's energies and a lone molecule's disagree)", "doesn't stay", "doesn't stay"], "rev-vdW-DF2": ["doesn't stay", "doesn't stay", "doesn't stay"], "optB88-vdW": ["doesn't stay", "doesn't stay", "doesn't stay"]}, "SiO₂": {"r²SCAN+rVV10": ["stays", "stays", "stays"], "rev-vdW-DF2": ["stays", "stays", "stays"], "optB88-vdW": ["stays", "stays", "stays"], "HSE06-D3(BJ)": ["stays", "stays", "stays"], "ωB97M-V": ["stays", "stays", "stays"]}}, "log10_of_the_precursor's_uptake_on_Cu(111)_over_that_on_SiO₂": {"without the inhibitor": {"r²SCAN+rVV10": [0.0, 0.0, 0.0], "rev-vdW-DF2": [0.0, -0.4, -1.5], "optB88-vdW": [0.0, 0.0, -0.3], "spread": [0.0, 0.4, 1.5]}}, "at_250_C": {"the inhibitor": "By r²SCAN+rVV10, on Cu(111) the inhibitor doesn't stay, and on SiO₂ it stays. On SiO₂ one more molecule would still lower the free energy, by up to 0.5 eV, so a real layer may be denser, and may block better. On SiO₂ each of its molecules keeps a reactive group on its Si, whose further reactions are left out.", "without the inhibitor": "By r²SCAN+rVV10, on Cu(111) the precursor is taken up by reacting (Hf(NEtMe)₄ → C₁₂H₃₁HfN₄* + H*, by C–H scission), at about 10^4 s⁻¹. On Cu(111) that holds only if the H that it loses doesn't return. On SiO₂ the precursor is taken up by reacting (O–H* + Hf(NEtMe)₄ → O–Hf(NEtMe)₃* + HNEtMe, with further changes of bonds), at about 10^4 s⁻¹. On SiO₂ DFT didn't search for a barrier on the way to that path's start, so the rate may be too high. Its calculated uptake is within tenfold on the two by all 3 methods. It's over 1 s⁻¹ on both by all 3 methods."}}, "run_times": {"about": "Measured hours of all the calculations that this pair draws on, most of which other records share. A card is a GPU.", "programs": ["dft", "dft", "PET-MAD-S 1.6.0", "dft-python", "simple-dftd3 1.7"], "r²SCAN+rVV10": {"core_hours": 1722.79}, "rev-vdW-DF2": {"core_hours": 98.47}, "optB88-vdW": {"core_hours": 98.37}, "HSE06-D3(BJ)": {"core_hours": 20.7, "card_hours": 0.15}, "ωB97M-V": {"core_hours": 35.64, "card_hours": 0.3}, "searches, and other runs": {"core_hours": 587.38, "card_hours": 0.2}}}